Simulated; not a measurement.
{"formula": "Y10Mn13C18", "space_group": "I-43m", "property": "phonon spectrum", "method": {"name": "harmonic phonons by finite displacements in r²SCAN", "program": "The DFT code for the forces and phonopy 4.13 for the interpolation, with our own scripts for the force constants and sums", "known_error": "In our tests on crystals that r²SCAN makes magnetic metals, the highest optical frequency at Γ, without any longitudinal shift, was typically 4% from the measured one and at worst 19% (12 crystals), but it gave a stable ferromagnet (hcp Co) a large imaginary mode in two programs."}, "notes": ["The force constants are from frozen waves at 4 distinct wavevectors, on a superlattice that is at least 17 Å across.", "The k-mesh stands for a supercell 41 Å across, and not the 48 or more that we aim at in a metal, to keep within our limits on one calculation's memory and time.", "Its magnetic state has less symmetry than its space group, as has any distortion that comes with it, which can split modes, and where it makes two kinds of one named point, the softer is listed.", "The electrons are smeared by 0.15 eV, which weakens any anomaly that comes from the Fermi surface.", "The sums over the modes are given whether or not the crystal survives to each temperature, and leave out anharmonicity, thermal expansion, the electrons' part and the spins' part.", "The forces are those of its calculated ferrimagnetic order at 0 K.", "The k-points can move a metal's low modes far: in our tests a denser mesh raised one by half in one metal, and made a large imaginary one real in another.", "An instability that the Fermi surface causes between the calculated wavevectors could be missed, as could a weak one to a uniform strain.", "The Debye temperature is that of a Debye spectrum with the same mean frequency, and can lie far from the usual one, which rests on the sound waves.", "The remaining notes are on the crystal's structure and ground state.", "A non-collinear magnetic order, of which none was calculated, may be lower.", "r²SCAN can give a metal moments that are too large, or that the real one lacks, and can choose the wrong order."], "caution": "Some of these results are doubtful; see the notes after them.", "structure": {"cell": {"a": 10.17}, "sites": [["Y", "8c", 0.2053, 0.2053, 0.2053], ["Y", "12d", 0.25, 0.5, 0], ["Mn", "2a", 0, 0, 0], ["Mn", "24g", 0.0782, 0.0782, 0.7377], ["C", "12e", 0.4317, 0, 0], ["C", "24g", 0.2428, 0.2428, 0.4613]], "relaxed_in": "r²SCAN", "starting_structure": "a calculated one from the Materials Project"}, "values": {"has_imaginary_modes": false, "highest_frequency_cm-1": 1191, "optical_frequencies_at_gamma_cm-1": [129, 129, 141, 144, 144, 149, 149, 149, 150, 151, 151, 154, 156, 156, 157, 158, 159, 159, 160, 167, 167, 167, 172, 172, 174, 174, 175, 177, 177, 177, 187, 187, 191, 209, 209, 211, 218, 218, 222, 223, 223, 225, 227, 227, 228, 231, 231, 234, 234, 234, 252, 254, 254, 264, 264, 264, 274, 274, 274, 278, 293, 299, 299, 312, 312, 316, 376, 376, 378, 384, 384, 386, 397, 397, 399, 404, 404, 405, 406, 406, 431, 469, 469, 470, 498, 502, 502, 512, 519, 519, 528, 528, 540, 595, 598, 598, 613, 613, 617, 621, 625, 625, 627, 636, 636, 653, 654, 654, 662, 662, 664, 678, 687, 687, 702, 702, 717, 1184, 1184, 1190], "frequencies_at_zone_boundary_cm-1": {"N": [86, 88, 95, 102, 125, 127, 130, 132, 135, 140, 142, 143, 145, 146, 149, 150, 153, 155, 155, 158, 159, 163, 166, 167, 170, 173, 174, 176, 177, 180, 181, 183, 191, 192, 196, 201, 202, 206, 208, 213, 218, 222, 223, 226, 227, 228, 229, 230, 230, 235, 236, 238, 240, 248, 253, 257, 260, 264, 266, 270, 273, 273, 274, 296, 300, 303, 309, 312, 317, 377, 378, 381, 385, 386, 390, 393, 396, 399, 400, 402, 403, 406, 407, 442, 445, 468, 475, 501, 503, 506, 516, 516, 518, 528, 530, 534, 588, 594, 602, 612, 613, 615, 619, 623, 627, 633, 636, 637, 642, 653, 655, 663, 666, 672, 679, 686, 691, 693, 709, 712, 1183, 1187, 1190], "H": [106, 106, 108, 112, 112, 114, 114, 116, 116, 119, 119, 120, 144, 144, 148, 152, 152, 155, 155, 158, 164, 164, 169, 169, 172, 172, 184, 184, 186, 189, 189, 189, 192, 197, 197, 204, 206, 207, 207, 214, 214, 221, 224, 224, 225, 225, 229, 229, 229, 232, 234, 234, 235, 254, 254, 254, 262, 262, 264, 273, 273, 274, 278, 291, 299, 299, 315, 315, 327, 380, 381, 381, 382, 385, 385, 395, 395, 400, 403, 403, 406, 406, 407, 439, 439, 441, 498, 502, 502, 503, 513, 516, 516, 527, 527, 536, 594, 594, 608, 613, 613, 621, 625, 625, 627, 627, 632, 635, 646, 653, 653, 663, 667, 667, 673, 685, 685, 688, 714, 714, 1182, 1182, 1189]}, "dispersion_cm-1": {"(ζ, 0, 0)": {"ζ = 0": [0, 0, 0, 129, 129, 141, 144, 144, 149, 149, 149, 150, 151, 151, 154, 156, 156, 157, 158, 159, 159, 160, 167, 167, 167, "…", 687, 687, 702, 702, 717, 1184, 1184, 1190], "ζ = 1/2*": [62, 62, 108, 123, 124, 126, 127, 130, 133, 135, 136, 140, 144, 147, 149, "…", 707, 714, 1182, 1186, 1190], "ζ = 1": [106, 106, 108, 112, 112, 113, 114, 116, 116, 119, 119, 120, 143, 143, 148, 152, 152, 155, 155, 158, 164, 164, 169, 169, "…", 685, 685, 688, 714, 714, 1182, 1182, 1189]}, "(ζ, ζ, 0)": {"ζ = 0": [0, 0, 0, 129, 129, 141, 144, 144, 149, 149, 149, 150, 151, 151, 154, 156, 156, 157, 158, 159, 159, 160, 167, 167, 167, "…", 687, 687, 702, 702, 717, 1184, 1184, 1190], "ζ = 1/4*": [45, 52, 76, 122, 129, 133, 135, 138, 141, 143, 144, 147, 147, 149, 151, "…", 701, 715, 1183, 1186, 1191], "ζ = 1/2": [86, 87, 95, 104, 124, 127, 132, 134, 137, 140, 142, 144, 146, 147, 150, "…", 703, 712, 1183, 1188, 1190]}, "(ζ, ζ, ζ)": {"ζ = 0": [0, 0, 0, 129, 129, 141, 144, 144, 149, 149, 149, 150, 151, 151, 154, 156, 156, 157, 158, 159, 159, 160, 167, 167, 167, "…", 687, 687, 702, 702, 717, 1184, 1184, 1190], "ζ = 1/2*": [104, 105, 112, 112, 112, 114, 114, 116, 134, 139, 145, 148, 149, 151, 154, "…", 708, 711, 1187, 1188, 1188], "ζ = 1": [106, 106, 108, 112, 112, 113, 114, 116, 116, 119, 119, 120, 143, 143, 148, 152, 152, 155, 155, 158, 164, 164, 169, 169, "…", 685, 685, 688, 714, 714, 1182, 1182, 1189]}}, "density_of_states": {"bin_width_cm-1": 100, "percent_of_modes": [2, 27, 24, 11, 7, 9, 16, 2, 0, 0, 0, 2]}, "mean_frequency_cm-1": 365, "mean_frequency_by_element_cm-1": {"Y": 176, "Mn": 258, "C": 546}, "debye_temperature_of_the_mean_frequency_K": 699, "widest_gap_cm-1": 464, "branch_groups": [{"branches": 63, "range_cm-1": [0, 278], "kinetic_energy_percent": {"Mn": 48, "Y": 47}}, {"branches": 6, "range_cm-1": [291, 327], "kinetic_energy_percent": {"Mn": 77, "C": 19}}, {"branches": 14, "range_cm-1": [376, 408], "kinetic_energy_percent": {"C": 90}}, {"branches": 10, "range_cm-1": [431, 520], "kinetic_energy_percent": {"C": 93}}, {"branches": 3, "range_cm-1": [527, 540], "kinetic_energy_percent": {"C": 95}}, {"branches": 24, "range_cm-1": [585, 717], "kinetic_energy_percent": {"C": 89, "Mn": 10}}, {"branches": 3, "range_cm-1": [1181, 1191], "kinetic_energy_percent": {"C": 100}}], "zero_point_energy_meV_per_atom": 67.8, "vibrational_free_energy_meV_per_atom": {"50 K": 68, "100 K": 67, "200 K": 58, "298 K": 42, "600 K": -43, "1000 K": -210}, "vibrational_entropy_J_per_K_mol_atoms": {"50 K": 0.7, "100 K": 4.1, "200 K": 12.1, "298 K": 19.0, "600 K": 33.9, "1000 K": 46.0}, "isochoric_heat_capacity_J_per_K_mol_atoms": {"50 K": 2.3, "100 K": 7.9, "200 K": 15.3, "298 K": 19.0, "600 K": 23.0, "1000 K": 24.2}, "isochoric_specific_heat_at_298_K_J_per_g_K": 0.429, "mean_on_site_force_constant_N_per_m": {"Y": 176, "Mn": 269, "C": 242}, "rms_displacement_along_one_axis_at_298_K_Å": {"Y": 0.061, "Mn": 0.062, "C": 0.07}, "rms_displacement_along_one_axis_at_0_K_Å": {"Y": 0.034, "Mn": 0.038, "C": 0.055}}, "ground_state": {"method": "r²SCAN", "program": "dft", "energy_above_hull_meV_per_atom": 0, "magnetic_order": "ferrimagnetic", "kind_of_order_is_decided_in_this_method": false}, "notes_on_the_results": {"notes": ["The zone's boundary is listed only where a wave doubles the cell. The softest mode there has 55% of its kinetic energy on Y, 34% on Mn and 11% on C, and moves the atoms mostly across the wavevector.", "It's calculated as a metal, without LO–TO splitting, so if the real crystal has a gap, the top of each band of modes may be too low.", "The dispersion's lines are in the reciprocal axes of the conventional cell, and run from Γ up to the wave that doubles the primitive cell. A point with * is interpolated, which is least sure for the lowest branches, and can make a real mode imaginary. The moments make some equivalent directions unlike. Each line is only one of those, and its indices don't say which. Only the lowest and the highest modes are listed, and … stands for the rest.", "The remaining notes are on the crystal's structure and ground state.", "The magnetic order is undecided, since most of the net moment is that of Mn spins, alone or in chains or layers, on which the other spins' couplings largely cancel, and no order was obtained that differs only in that these alternate.", "In its magnetic order, a distortion shifts atoms by up to 0.06 Å, which is averaged out in the structure that is given."]}, "run_times": {"this_property": ["r²SCAN single point, 370 runs (spin-polarised): from 85 s (41 atoms, 128 k-points) to 20 min (82 atoms, 4×4×4 k-mesh) on 16 vCPUs, summing to 35 h.", "phonopy, phonon spectrum and thermal properties from given force constants (41 atoms): 4 s on 4 vCPUs (AMD EPYC).", "phonopy, phonon density of states from given force constants (41 atoms): 2 s on 4 vCPUs (AMD EPYC).", "phonopy, phonon dispersion from given force constants (41 atoms): 2 s on 4 vCPUs (AMD EPYC).", "Together these used 560 vCPU-hours."]}}